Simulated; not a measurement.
{"formula": "Zr3Nb2Ga3", "space_group": "P6_3/mcm", "property": "electric field gradients and quadrupole couplings", "method": {"name": "r²SCAN", "program": "dft", "known_error": "In our tests on 74 crystals, 83 quadrupole couplings of various elements lay typically 10% from the measured ones, and within 25% four times in five, though small ones can be far off."}, "notes": ["The gradients are for atoms at rest. Vzz is the tensor's principal value of largest size. A coupling is the size of eQVzz/h, for the isotope's tabulated quadrupole moment Q (Stone, IAEA, INDC(NDS)-0833, 2021)."], "caution": "Some of these results are doubtful; see the notes after them.", "values": {"sites": {"Zr": {"Vzz_1e21_V_per_m2": -5.25, "asymmetry": 0.52, "isotope": "91Zr", "quadrupole_coupling_size_MHz": 22.3, "highest_NQR_line_MHz": 6.39}, "Nb": {"Vzz_1e21_V_per_m2": -2.25, "asymmetry": 0.0, "isotope": "93Nb", "quadrupole_coupling_size_MHz": 17.4, "highest_NQR_line_MHz": 2.9}, "Ga": {"Vzz_1e21_V_per_m2": 4.72, "asymmetry": 0.49, "Vzz_axis": "along c", "isotope": "69Ga", "quadrupole_coupling_size_MHz": 19.5, "highest_NQR_line_MHz": 10.1}}}, "structure": {"cell": {"a": 7.985, "c": 5.47}, "sites": [["Zr", "6g", 0.249, 0, 0.25], ["Nb", "4d", "1/3", "2/3", 0], ["Ga", "6g", 0.6036, 0, 0.25]], "relaxed_in": "r²SCAN", "starting_structure": "a calculated one, made by putting other elements into a structure from the Materials Project or the Crystallography Open Database and relaxing it with the learned potential PET-OMat"}, "ground_state": {"method": "r²SCAN", "program": "dft", "energy_above_hull_meV_per_atom": 0, "magnetic_order": "none"}, "notes_on_the_results": {"notes": ["By Löwdin's projections, Ga's p orbital along the axis of Vzz holds 0.82 electrons, and the two across it 0.90 each on average. These counts move charge from anions to cations, so they compare only between sites with like neighbours, and to about 0.03 electron. In our tests an imbalance of under 0.2 electron followed the gradient poorly.", "At Zr and Nb, a coarser mesh of k-points may change the gradient by up to a quarter, or by 0.04 × 10²¹ V/m² where it is small."]}, "run_times": {"this_property": ["r²SCAN single point with electric field gradients (16 atoms, 768 k-points): 16 s on 16 vCPUs (AMD EPYC).", "r²SCAN single point with electric field gradients (16 atoms, 441 k-points): 30 s on 4 vCPUs (AMD EPYC).", "r²SCAN single point (16 atoms, 441 k-points): 45 s on 4 vCPUs (AMD EPYC).", "Together these used 9.3 vCPU-minutes."]}}